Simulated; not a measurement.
{"formula": "C5H6N4O3", "space_group": "P2_1/c", "property": "Bader charges", "method": {"name": "r²SCAN+rVV10, with Bader's analysis of the density", "program": "our DFT code", "known_error": "In our tests on over 100 crystals, our DFT code's and VASP's mean charges of an element differed by 0.01 e in the median, and by about 0.3 e at most, in perchlorates, where our DFT code's match a calculation with all the electrons."}, "notes": ["Sites are numbered by element in the order of the structure's list, and are given only where an element's atoms differ by 0.05 e or more.", "A Bader charge is not an oxidation state: in a salt it's usually smaller, and in an alloy it also counts how the atoms share the space.", "Our own script averages the atoms' charges, and gives any maximum of the density on a bond between two like atoms of a non-metal or metalloid to those atoms."], "caution": "The crystal's structure or ground state is in some doubt; see the notes after the results.", "structure": {"cell": {"a": 4.865, "b": 10.997, "c": 11.697, "beta": 102.18}, "sites": [["C", "4e", 0.0093, 0.0408, 0.1686], ["C", "4e", 0.1593, 0.65, 0.1785], ["C", "4e", 0.2369, 0.0097, 0.3727], ["C", "4e", 0.3858, 0.6997, 0.2675], ["C", "4e", 0.3961, 0.6723, 0.3876], ["H", "4e", 0.1383, 0.5413, 0.9329], ["H", "4e", 0.1929, 0.5761, 0.4988], ["H", "4e", 0.263, 0.2293, 0.5465], ["H", "4e", 0.356, 0.551, 0.8285], ["H", "4e", 0.3761, 0.0788, 0.4202], ["H", "4e", 0.4326, 0.2075, 0.9398], ["O", "4e", 0.1215, 0.6753, 0.0743], ["O", "4e", 0.1782, 0.5278, 0.637], ["O", "4e", 0.2277, 0.183, 0.7012], ["N", "4e", 0.0203, 0.0675, 0.2838], ["N", "4e", 0.1978, 0.5963, 0.4127], ["N", "4e", 0.4128, 0.2153, 0.0257], ["N", "4e", 0.4283, 0.2305, 0.7734]], "relaxed_in": "r²SCAN+rVV10", "starting_structure": "a measured one from the Crystallography Open Database"}, "values": {"mean_charges_e": {"C": 1.09, "H": 0.31, "O": -1.01, "N": -1.07}, "charges_of_unlike_sites_e": {"C1": 2.0, "C2": 1.46, "C3": 0.3, "C4": 0.52, "C5": 1.21, "H1": 0.11, "H2": 0.55, "H3": 0.53, "H4": 0.09, "H5": 0.05, "H6": 0.52, "O1": -1.22, "O2": -1.24, "O3": -0.58, "N1": -1.29, "N2": -1.36, "N3": -1.32, "N4": -0.32}, "mean_basin_volumes_Å3": {"C": 6.5, "H": 3.8, "O": 15.8, "N": 12.6}}, "ground_state": {"method": "r²SCAN+rVV10", "program": "our DFT code", "energy_above_hull_meV_per_atom": 231, "magnetic_order": "none"}, "notes_on_the_results": {"notes": ["The remaining notes are on the crystal's structure and ground state.", "In our tests on crystals of molecules, so narrow a gap in r²SCAN+rVV10 was typically 25 to 40% narrower than HSE06's, which may itself be too narrow."]}, "run_times": {"this_property": ["Our DFT code, r²SCAN+rVV10 single point with Bader charges (72 atoms, 72 k-points): 48 s on 16 vCPUs (Intel Xeon)."]}}